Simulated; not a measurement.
{"formula": "NaZnP", "space_group": "P4/nmm", "property": "point defect", "of": {"defect": "Fe on Zn's site"}, "method": {"name": "r²SCAN supercell at one k-point, searched from several starting structures in PBEsol, corrected for its size, and set against HSE06's band edges", "program": "VASP 6.6.1, with our DFT code for the band edges and the permittivity, and pydefect 0.10.1 for the correction", "known_error": "Twenty-nine levels of Ti to Cu, nearly all in tetrahedral semiconductors, were 0.2 eV from measured ones on average, but both in gaps of over 3.5 eV were 0.8 too high; formation energies were 0.5 eV off for Schottky and Frenkel pairs, nearly all in halides, and a like calculation of neutral oxygen vacancies was 0.8 eV off."}, "notes": ["Charges from +4 to −4 were calculated, in a supercell of 48 atoms whose images lie 10.6 Å apart. There, at one mean-value k-point, away from Γ, VASP relaxed 42 defect structures with PBEsol, and then, with r²SCAN, the best at each charge that the defect held. A relaxation stops, often at its first step in the second functional, once it is predicted to gain under 4 meV more in the first or 8 meV in the second, and that gain is counted. One that runs out of steps may have up to 50 meV left. The size correction (after Kumagai and Oba) uses a static permittivity of 10.8 to 18.2 by axis.", "Where Fe has a partly filled d or f shell, its levels are less sure, since r²SCAN misplaces such a shell.", "The remaining notes are on the crystal's structure and ground state.", "A real form can lie above another if it is made at high pressure or temperature. DFT can also misrank two forms, as r²SCAN puts rutile above anatase, and hcp Co above bcc.", "The gap in r²SCAN is typically 20 to 30% too narrow, by our tests."], "caution": "Some of these results are doubtful; see the notes after them.", "structure": {"origin_choice": 2, "cell": {"a": 4.03, "c": 6.864}, "sites": [["Na", "2c", 0.25, 0.25, 0.3552], ["Zn", "2a", 0.75, 0.25, 0], ["P", "2c", 0.25, 0.25, 0.7886]], "relaxed_in": "r²SCAN", "starting_structure": "a calculated one from the Materials Project"}, "values": {"host_band_gap_eV": 1.77, "stable_charges": [1, 0, -1], "transition_levels": [{"charges": "+1/0", "above_valence_band_eV": 0.51, "below_conduction_band_eV": 1.25}, {"charges": "0/-1", "above_valence_band_eV": 1.22, "below_conduction_band_eV": 0.55}], "formation_energy_with_fermi_level_at_valence_band_top_eV": {"+2": 0.88, "+1": 0.13, "0": 0.64, "-1": 1.86, "-2": 4.09}, "formation_energy_with_fermi_level_in_mid_gap_eV": 0.64, "growth_for_these_energies": {"favours_the_defect": "most", "chemical_potentials_from_elements_at_0_K_eV": {"Fe": 0.0, "Zn": -0.13}, "in_equilibrium_with": ["solid NaFeP (structure by analogy)"]}, "unpaired_electrons": {"+1": 5, "0": 4, "-1": 3}, "capture_of_a_carrier": {"charge_before": -1, "captures": "hole", "zero_phonon_line_eV": 1.22, "relaxation_energy_eV": 0.33, "mean_phonon_energy_meV": 30, "huang_rhys_factor": 11.1, "classical_barrier_to_nonradiative_capture_eV": 0.6, "emission_peak_if_radiative_eV": 0.89, "emission_width_at_300_K_eV": 0.32}}, "ground_state": {"method": "r²SCAN", "program": "our DFT code", "energy_above_hull_meV_per_atom": 21, "magnetic_order": "none"}, "notes_on_the_results": {"notes": ["Aligned by the mean electrostatic potential, HSE06's valence-band top lies 0.28 eV below r²SCAN's, and its conduction-band bottom 0.27 eV above r²SCAN's, whose gap is 1.21 eV with the supercell's settings. Unless it is said below, a deep level stays put while those edges move, so its depth changes by that edge's shift.", "At a charge of 0, with four unpaired electrons and 91% of the atoms' spin on one Fe, it has 4 P at 2.47 Å and 4 Zn at 2.82 to 2.84 Å, where Zn had 4 P at 2.48 Å and 4 Zn at 2.85 Å. At a charge of −1, with three unpaired electrons and 97% of the atoms' spin on one Fe, it has 4 P at 2.53 Å and 4 Zn at 2.76 Å, where Zn had 4 P at 2.48 Å and 4 Zn at 2.85 Å. At a charge of +1, with five unpaired electrons and 83% of the atoms' spin on one Fe, it has 4 P at 2.40 Å and 4 Zn at 2.86 Å, where Zn had 4 P at 2.48 Å and 4 Zn at 2.85 Å.", "At a charge of −1 the defect can capture a hole from the valence-band top, which frees 1.22 eV. The atoms then move, by 1.6 amu^½ Å in mass-weighted distance, and give 0.33 eV to phonons, so the emission peaks at 0.89 eV. Of that relaxation, 0.13 eV is the correction for the cell's size, mostly for the ions' polarisation beyond it. The motion and its forces are only those within the cell. By the forces that set off that motion, the phonons' mean energy is 30 meV, and so the Huang–Rhys factor is 11. That makes the band 0.23 eV wide at half its height in the cold, and 0.32 eV at 300 K. The two states' parabolas cross 0.60 eV up, which is the classical barrier to capture without light. Any error in HSE06's gap passes into these energies. Stiff modes rule the phonons' mean energy, so the Huang–Rhys factor is a lower bound. This isn't the light of a transition within Fe's own d or f shells, which wasn't calculated. In our tests in GaN, this method's emission peaks were 0.15 to 0.9 eV too low.", "With the Fermi level at the valence-band top, the formation energy is 2.47 eV at a charge of +4, 1.82 eV at +3, 6.73 eV at −3 and 10.10 eV at −4. By these runs those charges are never stable, and in a larger cell the defect may not keep them.", "At a charge of +2, where it isn't stable, the last carriers may be the band's own, which only so small a cell holds near the defect. An electron that might trap itself beside it wasn't sought. Only the nearest neighbours are listed, so longer bonds may be left out.", "The remaining notes are on the crystal's structure and ground state.", "The crystal lies 21 meV per atom above another structure of this formula, one built by analogy with a form of KZnP, in space group P6_3/mmc."]}, "run_times": {"this_property": ["Our DFT code, r²SCAN single point (6 atoms, 96 k-points): 4 s on 4 vCPUs (AMD EPYC).", "Our DFT code, HSE06 single point with band energies (6 atoms, 128 k-points, bands at 3 k-points): 28 s on 16 vCPUs (AMD EPYC).", "Our DFT code, r²SCAN single point with band energies (6 atoms, 245 k-points, bands at 4 k-points): 4 s on 4 vCPUs (AMD EPYC).", "Our DFT code, r²SCAN DFPT Γ-point phonons, permittivity and Born charges with their ground state (6 atoms, 192 k-points, 1,352-point k-mesh for the density and further k-points of its own for the field's response): 36 s on 16 vCPUs (Intel Xeon).", "pydefect, finite-size charge corrections, 47 runs: 2 to 3 s each on 4 vCPUs (AMD EPYC), summing to 1.8 min.", "Its runs, timed or not, include those on the perfect crystal, and any on an element, but not those behind its hull of competing phases."]}}